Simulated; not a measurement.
{"formula": "Co2Pd2Pt5", "space_group": "P-1", "property": "plasma frequency and Fermi velocity", "method": {"name": "r²SCAN", "program": "The DFT code and BoltzTraP2 26.3.1", "known_error": "In our tests on 28 metals, its plasma frequencies missed the measured ones by 13% in the median and were mostly too high, most of all in the magnets Fe and FeSn, at 1.7 and 2.6 times the measured."}, "notes": ["The sums over the Fermi surface are at 300 K, without spin–orbit coupling. The plasma frequency is Drude's, unscreened. All electrons are taken to have one mean free path λ, which isn't calculated. Correlations that make electrons heavier are left out.", "These are the figures of the magnetic order that is given, and can change much with that order.", "The remaining notes are on the crystal's structure and ground state.", "r²SCAN puts the magnetic metals Cr, Fe and Co too low in energy beside many of their compounds, so one that has been made can seem unstable, most of all where that element is among its competing phases.", "r²SCAN can give a metal moments that are too large, or that the real one lacks, and can choose the wrong order."], "caution": "Some of these results are doubtful; see the notes after them.", "values": {"plasma_frequency_eV": 4.75, "rms_fermi_velocity_1e5_m_per_s": 3.95, "resistivity_times_mean_free_path_1e-16_ohm_m2": 10.2, "lowest_plasma_frequency_eV": 4.0, "highest_plasma_frequency_eV": 5.21, "resistivity_times_mean_free_path_along_best_axis_1e-16_ohm_m2": 8.62, "resistivity_times_mean_free_path_along_worst_axis_1e-16_ohm_m2": 13.6, "spin_polarisation_of_current_percent": 19}, "structure": {"cell": {"a": 4.743, "b": 4.743, "c": 7.224, "alpha": 109.45, "beta": 89.59, "gamma": 119.9}, "sites": [["Co", "2i", 0.11, 0.8936, 0.3394], ["Pd", "2i", 0.3292, 0.6653, 0.0013], ["Pt", "1a", 0, 0, 0], ["Pt", "2i", 0.2173, 0.7821, 0.6623], ["Pt", "2i", 0.4541, 0.565, 0.3379]], "relaxed_in": "r²SCAN", "starting_structure": "a calculated one from the Alexandria database"}, "ground_state": {"method": "r²SCAN", "program": "dft", "energy_above_hull_meV_per_atom": 55, "magnetic_order": "ferromagnetic"}, "notes_on_the_results": {"notes": ["The plasma frequency is 5.21 eV at 18° from the normal to the ac plane, 4.95 at 19° from a and 4.00 at 18° from the normal to the ab plane, with a root mean square of 4.75.", "The resistivity times λ is 8.62 × 10⁻¹⁶ Ω m² at 18° from the normal to the ac plane, 9.68 at 26° from [1−1−1] and 13.6 at 15° from [111], with a harmonic mean of 10.2.", "The mean plasma frequency is 3.66 eV for the majority spin and 3.03 eV for the minority spin, which add in squares. In these sums the two spins have 0.21 and 0.60 states per eV and atom, with root-mean-square velocities of 6.01 and 2.92 × 10⁵ m/s. With one relaxation time, the current's spin polarisation is 19%, in favour of the majority spin.", "A check of the slopes at some points suggests that the interpolation makes the plasma frequency about 4% too low."]}, "run_times": {"this_property": ["r²SCAN single point with band energies, 59 runs (9 atoms, 792 k-points, spin-polarised): from 50 s to 3.4 min (both of those: bands at 440 k-points) on 16 vCPUs, summing to 88 min.", "BoltzTraP2, band interpolation and Boltzmann transport, 3 runs (9 atoms, 16 bands): from 15 s (786 irreducible k-points) to 43 s (2,202 irreducible k-points) on 4 vCPUs (AMD EPYC), summing to 75 s.", "BoltzTraP2, band interpolation and Boltzmann transport, 2 runs (9 atoms, 17 bands): 2.1 min (6,562 irreducible k-points) and 8.3 min (14,088 irreducible k-points) on 32 vCPUs (AMD EPYC).", "Together these used 29 vCPU-hours."]}}